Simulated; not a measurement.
{"formula": "MgCdO2", "space_group": "Cm", "property": "point defect", "of": {"defect": "interstitial H"}, "method": {"name": "r²SCAN supercell at one k-point, searched from several starting structures in PBEsol, corrected for its size, and set against HSE06's band edges", "program": "VASP 6.6.1, with our DFT code for the band edges and the permittivity, and pydefect 0.10.1 for the correction", "known_error": "Hydrogen's levels were 0.07 eV from measured ones on average in eight semiconductors; formation energies were 0.5 eV off for Schottky and Frenkel pairs, nearly all in halides, and a like calculation of neutral oxygen vacancies was 0.8 eV off."}, "notes": ["Charges from +1 to −1 were calculated, in a supercell of 72 atoms whose images lie 10.1 Å apart. There, at one mean-value k-point, away from Γ, VASP relaxed eleven defect structures with PBEsol, and then, with r²SCAN, the best at each charge that the defect held. A relaxation stops, often at its first step in the second functional, once it is predicted to gain under 4 meV more in the first or 8 meV in the second, and that gain is counted. One that runs out of steps may have up to 50 meV left. The size correction (after Kumagai and Oba) uses a static permittivity of 7.3 to 8.1 by axis.", "Only its likeliest places were calculated, so a lower one may have been missed. Only the nearest neighbours are listed, so longer bonds may be left out. HSE06 often makes so wide a gap too narrow, by a few tenths of an eV or, in the widest, by over 2 eV, so levels may lie further from one edge or both than is given, and one just inside the true gap may be missed. The edges' error also passes into the formation energies of charged states, and of those with a shallow or localised carrier.", "The remaining notes are on the crystal's structure and ground state.", "The gap of an oxide of Zn, Cd, In or tetravalent Sn in r²SCAN is often half the real one."], "caution": "Some of these results are doubtful; see the notes after them.", "values": {"host_band_gap_eV": 2.42, "stable_charges": [1, 0], "transition_levels": [{"charges": "+1/0", "above_valence_band_eV": 2.36, "below_conduction_band_eV": 0.06, "kind": "shallow donor"}], "formation_energy_with_fermi_level_at_valence_band_top_eV": {"+1": -1.41, "0": 0.95}, "formation_energy_with_fermi_level_in_mid_gap_eV": -0.2, "growth_for_these_energies": {"favours_the_defect": "most", "chemical_potentials_from_elements_at_0_K_eV": {"H": -0.71}, "in_equilibrium_with": ["H₂ gas at 1000 K and 1 bar"]}}, "structure": {"cell": {"a": 11.229, "b": 3.363, "c": 5.952, "beta": 99.67}, "sites": [["Mg", "2a", 0, 0, 0], ["Mg", "2a", 0.2581, 0, 0.7583], ["Cd", "2a", 0.5074, 0, 0.5137], ["Cd", "2a", 0.7488, 0, 0.2342], ["O", "2a", 0.0811, 0, 0.7308], ["O", "2a", 0.3088, 0, 0.4593], ["O", "2a", 0.549, 0, 0.1668], ["O", "2a", 0.8222, 0, 0.9148]], "relaxed_in": "r²SCAN", "starting_structure": "a calculated one from the Alexandria database"}, "ground_state": {"method": "r²SCAN", "program": "our DFT code", "energy_above_hull_meV_per_atom": 121, "magnetic_order": "none"}, "notes_on_the_results": {"notes": ["Aligned by the mean electrostatic potential, HSE06's valence-band top lies 0.72 eV below r²SCAN's, and its conduction-band bottom 0.25 eV above r²SCAN's, whose gap is 1.45 eV with the supercell's settings. Unless it is said below, a deep level stays put while those edges move, so its depth changes by that edge's shift.", "The level (+1/0) is shallow: no deeper state of its electron was found by a search that began in PBEsol, and a hydrogen-like model with a calculated band mass of 0.27 free-electron masses binds it by roughly 0.062 eV.", "At a charge of +1, it has 1 O at 1.00 Å.", "With the Fermi level at the valence-band top, the formation energy is 4.89 eV at a charge of −1. By these runs that charge is never stable, and in a larger cell the defect may not keep it.", "H₂ is taken as no richer than at 1000 K and 1 bar, and all else is at 0 K. Steam and hydrogen's other gaseous compounds are counted only as solids at 0 K, so in a crystal that hydrogen reduces easily the true formation energy is higher. With the Fermi level less than 1.41 eV above the valence-band top its energy is below zero, so it would form until it had pushed the Fermi level back.", "The remaining notes are on the crystal's structure and ground state.", "Another structure of this formula, one from OQMD in space group R-3m, lies 62 meV per atom below the crystal."]}, "run_times": {"this_property": ["Our DFT code, r²SCAN single point (8 atoms, 80 k-points): 5 s on 4 vCPUs (AMD EPYC).", "Our DFT code, HSE06 single point (8 atoms, 128 k-points): 41 s on 16 vCPUs (AMD EPYC).", "Our DFT code, r²SCAN single point with band energies (8 atoms, 225 k-points, bands at 4 k-points): 7 s on 4 vCPUs (AMD EPYC).", "Our DFT code, r²SCAN DFPT Γ-point phonons, permittivity and Born charges with their ground state (8 atoms, 216 k-points, further k-points of its own for the field's response): 83 s on 16 vCPUs (AMD EPYC).", "pydefect, finite-size charge corrections, 11 runs: 2 to 3 s each on 4 vCPUs (AMD EPYC), summing to 29 s.", "Its runs, timed or not, include those on the perfect crystal, and any on an element, but not those behind its hull of competing phases."]}}